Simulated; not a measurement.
{"formula": "La2Se2S", "space_group": "Cmc2_1", "property": "Pockels effect", "method": {"name": "r²SCAN perturbation theory for χ⁽²⁾, the Raman tensors and the Born charges, and r²SCAN+rVV10 finite displacements for the vibrations at Γ, in a clamped cell at 0 K and at low optical frequency", "program": "The DFT code, with our own scripts for combining those by Veithen, Gonze and Ghosez's formula", "known_error": "In our tests on three crystals whose gaps in r²SCAN are under 1.5 eV, CdSe's r was 0.9 times the measured one, GaAs's 1.4 times, and CuCl's had the wrong sign."}, "notes": ["r is in Voigt's notation, with x, y and z along a, b and c. Symmetry gives the entries that aren't listed, and all change sign in the inverted crystal.", "Each largest value is over all polarisations of the light and directions of the field. The field's sense, which isn't given, is the one that makes r positive, and its parts' signs follow that.", "A field E changes the refractive index n by −n³rE/2.", "The remaining notes are on the crystal's structure and ground state.", "The gap in r²SCAN+rVV10 is typically 20 to 30% too narrow, by our tests."], "values": {"largest_r_pm_per_V": 3.39, "largest_n3r_pm_per_V": 65.2, "largest_n3r_over_the_permittivity_along_the_field_pm_per_V": 3.71, "of_the_largest_r": {"light_polarised": "at θ = 71° from z and φ = 0° from x", "field": "at θ = 36° from z and φ = 0° from x", "electrons_part_pm_per_V": 1.16, "ions_part_pm_per_V": 2.22, "clamped_permittivity_along_the_field": 18.4, "vibrations_that_give_most": [{"frequency_cm-1": 92, "part_pm_per_V": 0.51, "kinetic_energy": "52% on Se and 47% on La"}, {"frequency_cm-1": 153, "part_pm_per_V": 0.47, "kinetic_energy": "66% on Se and 32% on La"}, {"frequency_cm-1": 74, "part_pm_per_V": 0.34, "kinetic_energy": "51% on Se and 48% on La"}]}, "of_the_largest_n3r": {"light_polarised": "along a", "field": "along c", "refractive_index": 2.683, "r_pm_per_V": 3.37, "electrons_part_pm_per_V": 1.21, "ions_part_pm_per_V": 2.17, "vibrations_that_give_most": [{"frequency_cm-1": 92, "part_pm_per_V": 0.68, "kinetic_energy": "52% on Se and 47% on La"}, {"frequency_cm-1": 153, "part_pm_per_V": 0.58, "kinetic_energy": "66% on Se and 32% on La"}]}, "of_the_largest_n3r_over_the_permittivity": {"light_polarised": "at θ = 56° from z and φ = 0° from x", "field": "at θ = 68° from z and φ = 0° from x", "refractive_index": 2.67, "r_pm_per_V": 3.31, "electrons_part_pm_per_V": 1.16, "ions_part_pm_per_V": 2.15, "clamped_permittivity_along_the_field": 17.0, "vibrations_that_give_most": [{"frequency_cm-1": 238, "part_pm_per_V": 0.72, "kinetic_energy": "87% on S and 11% on La"}, {"frequency_cm-1": 156, "part_pm_per_V": 0.68, "kinetic_energy": "66% on Se and 33% on La"}]}, "r_pm_per_V": {"r13": 3.37, "r51": 3.15, "r33": -2.26, "r23": -1.44, "r42": -0.53}, "electrons_parts_pm_per_V": {"r13": 1.21, "r51": 1.24, "r33": -1.82, "r23": -0.62, "r42": -0.67}, "ions_parts_pm_per_V": {"r13": 2.17, "r51": 1.91, "r33": -0.44, "r23": -0.82, "r42": 0.14}, "refractive_indices_for_light_polarised": {"along a": 2.683, "along b": 2.742, "along c": 2.643}}, "structure": {"cell": {"a": 4.279, "b": 17.675, "c": 7.38}, "sites": [["La", "4a", 0, 0.0532, 0], ["La", "4a", 0, 0.3154, 0.029], ["Se", "4a", 0, 0.3082, 0.4695], ["Se", "4a", 0, 0.4671, 0.2047], ["S", "4a", 0, 0.1095, 0.3643]], "relaxed_in": "r²SCAN+rVV10", "starting_structure": "a calculated one from the Alexandria database"}, "ground_state": {"method": "r²SCAN+rVV10", "program": "dft", "energy_above_hull_meV_per_atom": 80, "magnetic_order": "none"}, "notes_on_the_results": {"notes": ["The electrons' response keeps r²SCAN's own gap, which is about 1.2 eV on its k-mesh, though a mesh can miss the band edges. The cell is clamped, as above its acoustic resonances, so the part that a piezoelectric strain adds is left out."]}, "run_times": {"this_property": ["r²SCAN DFPT Raman tensors and χ⁽²⁾ with their ground state (10 atoms, 108 k-points, 320-point k-mesh for the density and further k-points of its own for the field's response): 2.4 min on 16 vCPUs (AMD EPYC).", "r²SCAN+rVV10 finite-difference Γ-point phonons with their ground state (10 atoms, 120 k-points): 78 s on 16 vCPUs (AMD EPYC).", "r²SCAN DFPT permittivity and Born charges with their ground state (10 atoms, 120 k-points, further k-points of its own for the field's response): 27 s on 16 vCPUs (AMD EPYC).", "Together these used 66 vCPU-minutes."]}}